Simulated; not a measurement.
{"formula": "CdAsP", "space_group": "I2_12_12_1", "property": "point defect", "of": {"defect": "N on P's site"}, "method": {"name": "HSE06 supercell at one k-point, with the atoms held where r²SCAN left them after a search in PBEsol, and corrected for its size", "program": "VASP 6.6.1, with our DFT code for the band gap and the permittivities, our DFT code for the step to the valence-band top, and pydefect 0.10.1 for the correction", "known_error": "This sort of defect wasn't checked systematically, but donors' levels deeper than 0.1 eV were 0.3 eV from measured ones on average, and anion vacancies' 0.5 eV. Any check of this hybrid's levels against measurement, here or in the notes, used r²SCAN's step from the supercell's highest filled level to the valence-band top. None was repeated with the hybrid's own step, which is used here. That step is calculated in our DFT code, and is taken to be the same in VASP."}, "notes": ["Charges from +2 to −2 were calculated, in a supercell of 48 atoms whose images lie 11.2 Å apart. There, at one mean-value k-point, away from Γ, VASP relaxed 19 defect structures with PBEsol, and then, with r²SCAN, the best at each charge that the defect held. A relaxation stops, often at its first step in the second functional, once it is predicted to gain under 4 meV more in the first or 8 meV in the second, and that gain is counted. One that runs out of steps may have up to 50 meV left. The size correction (after Kumagai and Oba) uses a static permittivity of 13.0 to 17.0 by axis.", "An electron that might trap itself beside it wasn't sought. Only the nearest neighbours are listed, so longer bonds may be left out."], "values": {"host_band_gap_eV": 1.15, "stable_charges": [0], "transition_levels": []}, "structure": {"cell": {"a": 4.594, "b": 7.627, "c": 8.175}, "sites": [["Cd", "4a", 0.1351, 0, 0.25], ["As", "4b", 0.25, 0.5579, 0], ["P", "4c", 0, 0.25, 0.6711]], "relaxed_in": "r²SCAN", "starting_structure": "a calculated one from the Materials Project"}, "ground_state": {"method": "r²SCAN", "program": "our DFT code", "energy_above_hull_meV_per_atom": 30, "magnetic_order": "none"}, "notes_on_the_results": {"notes": ["VASP then ran HSE06 on two of the defect's structures and on the perfect cell, with the atoms held. Those are the states that were stable in r²SCAN or might become so, and the hybrid hasn't tested any other charge. The valence-band top is the perfect cell's highest level, moved by HSE06's own step from its k-point to the true top, and the gap of 1.1 eV is HSE06's by our DFT code. The step from the perfect cell's highest filled level to the valence-band top is 0.31 eV, by two HSE06 runs in our DFT code on r²SCAN's structures: the perfect supercell at its one k-point, and the crystal's own cell on a k-mesh. Having only one k-point shifts that level, usually downwards through the exact exchange, and counting the step from it cancels that error.", "The defect is neutral at every Fermi level, with no level found in the gap. No positive state was found to be stable in the gap (though +2 misses by only 0.01 eV). No negative state was found to be stable in the gap.", "Counting from the valence-band top, the study from r²SCAN's energies, in the same gap, has no level in the gap.", "At a charge of 0, it has 2 As at 1.92 Å and 2 Cd at 2.46 Å, where P had 2 As at 2.33 Å and 2 Cd at 2.62 Å, and lies 0.3 Å off the site.", "The remaining notes are on the crystal's structure and ground state.", "At its size, the gap in r²SCAN is typically 20 to 40% too narrow, by our tests, and can be under half the real one."]}, "run_times": {"this_property": ["Our DFT code, r²SCAN single point (6 atoms, 75 k-points): 4 s on 4 vCPUs (AMD EPYC 9R45).", "Our DFT code, HSE06 single point with band energies (6 atoms, 144 k-points, bands at 2 k-points): 67 s on 16 vCPUs (Intel Xeon).", "Our DFT code, r²SCAN single point with band energies (6 atoms, 144 k-points, bands at 4 k-points): 5 s on 4 vCPUs (AMD EPYC).", "Our DFT code, r²SCAN DFPT Γ-point phonons, permittivity and Born charges with their ground state (6 atoms, 160 k-points, 640-point k-mesh for the density and further k-points of its own for the field's response): 50 s on 16 vCPUs (AMD EPYC).", "pydefect, finite-size charge corrections, 19 runs: 2 to 3 s each on 4 vCPUs (AMD EPYC), summing to 49 s.", "Our DFT code, HSE06 single point of the perfect supercell for the step to the valence-band top (48 atoms, 1 k-point): 63 s on 16 vCPUs (Intel Xeon).", "Our DFT code, HSE06 single point with band edges for the step to the valence-band top (6 atoms, 150 k-points): 54 s on 16 vCPUs (Intel Xeon).", "Its runs, timed or not, include those on the perfect crystal, and the semilocal search for the defect's structures."]}}